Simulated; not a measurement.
{"formula": "CsRbKBi", "space_group": "F-43m", "property": "band gap", "method": {"name": "HSE06, without phonons or spin–orbit coupling, but for the values that name the coupling", "program": "dft", "known_error": "In our tests on 56 compounds of Tl, Pb or Bi, HSE06 without spin–orbit coupling missed the measured gap by 0.5 eV on average, and was usually too wide."}, "notes": ["The change that spin–orbit coupling makes to the gap is from HSE06 made self-consistent with it.", "The gap with the coupling is the one to compare with measurement.", "In our tests on 16 gaps under 4 eV, HSE06 with the coupling was 0.2 eV narrower than measured on average, and it can be 1 eV narrower in an ionic crystal.", "The remaining notes are on the crystal's structure and ground state.", "The ground state's two gaps alone don't show whether spin–orbit coupling has inverted the bands."], "caution": "Some of these results are doubtful; see the notes after them.", "values": {"band_gap_eV": 1.05, "gap_type": "direct", "valence_top_at": "Γ", "conduction_bottom_at": "Γ", "least_direct_gap_eV": 1.05, "band_gap_with_spin_orbit_eV": 0.57, "least_direct_gap_with_spin_orbit_eV": 0.57}, "structure": {"cell": {"a": 8.823}, "sites": [["Cs", "4a", 0, 0, 0], ["Rb", "4c", 0.25, 0.25, 0.25], ["K", "4d", 0.75, 0.75, 0.75], ["Bi", "4b", 0.5, 0.5, 0.5]], "relaxed_in": "r²SCAN+rVV10", "starting_structure": "a calculated one from the Open Quantum Materials Database"}, "ground_state": {"method": "r²SCAN+rVV10", "program": "dft", "energy_above_hull_meV_per_atom": 1, "band_gap_eV": 1.01, "band_gap_with_spin_orbit_eV": 0.61, "magnetic_order": "none"}, "notes_on_the_results": {"notes": ["The valence bands are as high at X, to within 0.01 eV.", "In so narrow a gap the coupling may have inverted the bands, which this calculation doesn't check."]}, "run_times": {"this_property": ["HSE06 single point with band energies (4 atoms, 5×5×5 k-mesh, bands at 3 k-points): 26 s on 16 vCPUs (Intel Xeon).", "HSE06+SOC single point with band energies (4 atoms, 5×5×5 k-mesh, bands at 1 k-point): 94 s on 16 vCPUs (Intel Xeon).", "Together these used 32 vCPU-minutes."]}}